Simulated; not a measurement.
{"formula": "Ba3Np2PuO9", "space_group": "C2/m", "property": "refractive index and optical absorption", "method": {"name": "r²SCAN by independent particles, moved to HSE06's gap, without excitons, local fields, phonons or spin–orbit coupling", "program": "dft", "known_error": "We have no test on magnets, and in our tests on 54 other crystals with direct gaps over 1.2 eV, it missed the refractive index measured below the gap by 3% on average."}, "notes": ["Spin–orbit coupling, which is left out, splits a partly filled f shell, and may change the gap and this spectrum markedly.", "The onsets share the error of HSE06's gap. We have no test on such magnets, and in our tests on four magnetic dioxides of actinides HSE06 missed the measured gap by 0.3 eV on average.", "The remaining notes are on the crystal's structure and ground state.", "A partly filled 5f shell has several states in r²SCAN, and a calculation can end in one that is up to 0.1 eV per atom above the lowest, with another gap and another ranking of the magnetic orders. An order of the 5f electrons can distort a crystal far more here than it really does: in our tests it strained a cubic one by 3.5%.", "The ground state's moments on neptunium and plutonium are the spins alone, without the orbital moments that spin–orbit coupling brings. The real moments on neptunium and plutonium, and their order, may be quite different, or they may vanish.", "r²SCAN puts the filled 5f levels of neptunium and plutonium too high and the empty ones too low, so the real gap may be much wider than r²SCAN's, as it was by 1.5 to 2 eV in our tests of three dioxides.", "r²SCAN can choose the wrong magnetic order, or give one to a crystal that really has none."], "caution": "Some of these results are doubtful; see the notes after them.", "structure": {"cell": {"a": 10.805, "b": 6.22, "c": 7.676, "beta": 90.31}, "sites": [["Ba", "2a", 0, 0, 0], ["Ba", "4i", 0.328, 0, 0.3306], ["Np", "4i", 0.3284, 0, 0.8298], ["Pu", "2c", 0, 0, 0.5], ["O", "2b", 0, 0.5, 0], ["O", "4e", 0.25, 0.25, 0], ["O", "4i", 0.1402, 0, 0.7073], ["O", "8j", 0.1116, 0.247, 0.3584]], "relaxed_in": "r²SCAN", "starting_structure": "a calculated one from the Alexandria database"}, "values": {"refractive_index_at_long_wavelengths": 2.03, "electronic_permittivity": 4.12, "refractive_index_at_589_nm": 2.08, "refractive_index_at_589_nm_by_polarisation": {"along b": 2.05, "at 27° from c": 2.07, "at 27° from a": 2.13}, "birefringence_at_long_wavelengths": 0.05, "birefringence_at_589_nm": 0.076, "abbe_number": 24, "onset_of_direct_absorption_at_1_per_μm_eV": 3.28, "onset_above_band_gap_eV": 0.48, "onset_of_direct_absorption_at_10_per_μm_eV": 3.32, "direct_absorption_at_589_nm_per_μm": 0, "efficiency_of_an_ideal_solar_cell_0.5_μm_thick_by_direct_absorption_percent": 2.3}, "ground_state": {"method": "r²SCAN", "program": "dft", "energy_above_hull_meV_per_atom": 30, "magnetic_order": "antiferromagnetic"}, "notes_on_the_results": {"notes": ["Every transition is moved up by 2.09 eV, which makes the least direct gap 2.85 eV, as in HSE06. The band gap in HSE06 is 2.80 eV, and without phonons nothing is absorbed between the two.", "The transition across r²SCAN's least direct gap is forbidden or nearly so: its Kane energy 2|p|²/m is under 0.01 eV. No transition at that point up to 3.0 eV higher has a mean Kane energy of 1 eV.", "Direct absorption that is under 1 per μm, but can still matter in a thick piece, begins at the least direct gap of 2.85 eV.", "Some polarisation reaches 1 per μm at 3.27 eV, and at 3.38 eV all of them do, a spread of 0.11 eV. The first polarisation lies at 39° from a and the last at 34° from c, 86° apart.", "Up to 10 eV, the mean ε₂, smoothed by 0.1 eV, has peaks of 0.85 at 3.4 eV, 1.6 at 5.1 eV and 6.6 at 9.4 eV.", "Sunlight (AM1.5G) offers 3.1 mA/cm² above the band gap of 2.80 eV, of which a film 500 nm thick on a mirror, with no reflection at its front, absorbs 1.0. With only the radiative loss of a perfect absorber with that gap, a film's efficiency would be 2.3%. That is as uncertain as the absorption near the edge.", "The shift exceeds the gap that it corrects, so the strength of the absorption near the edge is uncertain. Where that absorption is strong, the index is uncertain too, even at long wavelengths. In a magnet one shift for all transitions is crude, and those within an ion's own shell, which colour many such crystals, are missing. With Np and Pu, spin–orbit coupling could lower the edge by anything from almost nothing to about 1.2 eV, and no value from this spectrum is corrected for that. If p, d or f levels of Np and Pu form a band edge, spin–orbit coupling mixes them, which can brighten a weak or forbidden transition, though not one that parity forbids, and can shrink the spread between polarisations. r²SCAN misplaces the f levels of Np and Pu, so the transitions from or to them are unreliable.", "The remaining notes are on the crystal's structure and ground state.", "The crystal's relaxation began in space group P-3m1 with 15 atoms in the primitive cell, and didn't keep that symmetry."]}, "run_times": {"this_property": ["HSE06 single point with band energies (30 atoms, 18 k-points, bands at 8 k-points, spin-polarised): 43 min on 16 vCPUs (Intel Xeon).", "HSE06 single point with band energies (30 atoms, 18 k-points, bands at 8 k-points, spin-polarised): 16 min on 32 vCPUs (Intel Xeon).", "PBEsol+U single point, 2 runs (30 atoms, 8 k-points, spin-polarised): 56 s to 6.8 min each on 4 vCPUs (Intel Xeon).", "PBEsol+U search for the lowest filling of the orbitals (30 atoms, 8 k-points, spin-polarised, light settings): 6.9 min on 4 vCPUs (Intel Xeon).", "r²SCAN single point with independent-particle optics, 2 runs (30 atoms, 72 k-points, spin-polarised): 4.4 min (1 k-point for the optics, 143 empty bands) and 92 min (206 empty bands, k·p interpolation between the k-points) on 16 vCPUs (Intel Xeon).", "Together these used 47 vCPU-hours."]}}